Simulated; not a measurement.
{"formula": "Zr2Cr2Mn15", "space_group": "Cm", "property": "altermagnetism and spin splitting", "method": {"name": "r²SCAN", "program": "dft", "known_error": "Its classing of a given order agreed with a second analysis for all 137 antiferromagnets in our tests, so it is as sure as the calculated order and structure."}, "notes": ["These values belong to the calculated collinear order, which may well not be the real one, and another order would have others.", "The remaining notes are on the crystal's structure and ground state.", "r²SCAN puts the magnetic metals Cr, Fe and Co too low in energy beside many of their compounds, so one that has been made can seem unstable, most of all where that element is among its competing phases.", "A non-collinear magnetic order, of which none was calculated, may be lower.", "r²SCAN can give a metal moments that are too large, or that the real one lacks, and can choose the wrong order.", "r²SCAN's large moments on Mn made several metals' volumes over 5% too large in our tests."], "values": {"is_altermagnet": false, "largest_spin_moment_within_a_sphere_μB": 3.61}, "structure": {"cell": {"a": 9.944, "b": 8.902, "c": 6.678, "beta": 99.18}, "sites": [["Zr", "2a", 0, 0, 0], ["Zr", "2a", 0.2946, 0, 0.71], ["Cr", "2a", 0.5349, 0, 0.4374], ["Cr", "2a", 0.7251, 0, 0.2169], ["Mn", "2a", 0.2902, 0, 0.211], ["Mn", "2a", 0.6208, 0, 0.8176], ["Mn", "2a", 0.9936, 0, 0.4883], ["Mn", "4b", 0.0398, 0.2481, 0.7035], ["Mn", "4b", 0.1523, 0.2097, 0.3554], ["Mn", "4b", 0.2343, 0.2483, 0.9942], ["Mn", "4b", 0.2931, 0.3476, 0.6639], ["Mn", "4b", 0.3927, 0.2624, 0.346], ["Mn", "4b", 0.4825, 0.1543, 0.0552]], "relaxed_in": "r²SCAN", "starting_structure": "a calculated one from the Alexandria database"}, "ground_state": {"method": "r²SCAN", "program": "dft", "energy_above_hull_meV_per_atom": 88, "magnetic_order": "antiferromagnetic"}, "notes_on_the_results": {"notes": ["In the calculated order, spins are opposed in all of the Mn5–Mn8 pairs at 2.45 Å and in all of the Mn8–Mn9 pairs at 2.46 Å. An element's sites are numbered as they come in the structure. The real crystal's pattern can be another.", "It isn't an altermagnet, since a translation takes one spin's atoms to the other's, which makes the two spins' bands the same at every k-point. None of the orders that were searched is one.", "The remaining notes are on the crystal's structure and ground state.", "The crystal's relaxation began in space group R-3m with 19 atoms in the primitive cell, and didn't keep that symmetry."]}}